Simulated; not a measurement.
{"formula": "YAuSnS3", "space_group": "Pnma", "property": "refractive index and optical absorption", "method": {"name": "r²SCAN by independent particles, moved to HSE06's gap, without excitons, local fields, phonons or spin–orbit coupling", "program": "dft", "known_error": "In our tests on 54 crystals with direct gaps over 1.2 eV, it missed the refractive index measured below the gap by 3% on average, while Abbe numbers were about a quarter too high, and absorption near the edge was often only half the measured."}, "notes": ["If p, d or f levels of Au form a band edge, spin–orbit coupling mixes them, which can brighten a weak or forbidden transition, though not one that parity forbids, and can shrink the spread between polarisations."], "caution": "Some of these results are doubtful; see the notes after them.", "values": {"refractive_index_at_long_wavelengths": 3.03, "electronic_permittivity": 9.21, "refractive_index_at_589_nm": 3.79, "refractive_index_at_589_nm_by_polarisation": {"along a": 4.22, "along b": 3.57, "along c": 3.55}, "birefringence_at_long_wavelengths": 0.107, "birefringence_at_589_nm": 0.672, "abbe_number": null, "onset_of_direct_absorption_at_1_per_μm_eV": 1.78, "onset_above_band_gap_eV": 0.92, "onset_of_direct_absorption_at_10_per_μm_eV": 2.06, "direct_absorption_at_589_nm_per_μm": 12, "efficiency_of_an_ideal_solar_cell_0.5_μm_thick_by_direct_absorption_percent": 10.5}, "structure": {"cell": {"a": 9.997, "b": 4.004, "c": 14.444}, "sites": [["Y", "4c", 0.1718, 0.25, 0.0367], ["Au", "4c", 0.1976, 0.25, 0.3521], ["Sn", "4c", 0.0167, 0.25, 0.7068], ["S", "4c", 0.1522, 0.25, 0.5086], ["S", "4c", 0.3033, 0.25, 0.2096], ["S", "4c", 0.4935, 0.25, 0.6088]], "relaxed_in": "r²SCAN", "starting_structure": "a calculated one from the Open Quantum Materials Database"}, "ground_state": {"method": "r²SCAN", "program": "dft", "energy_above_hull_meV_per_atom": 26, "magnetic_order": "none"}, "notes_on_the_results": {"notes": ["Every transition is moved up by 0.33 eV, which makes the least direct gap 1.66 eV, as in HSE06. The band gap in HSE06 is 0.87 eV, and without phonons nothing is absorbed between the two.", "The transition across r²SCAN's least direct gap, at Γ, is forbidden or nearly so: its Kane energy 2|p|²/m is under 0.01 eV. The first transition at that point whose mean Kane energy is 1 eV or more lies 0.31 eV higher.", "Some polarisation reaches 1 per μm at 1.77 eV, and at 1.85 eV all of them do, a spread of 0.09 eV. By axis, it is first reached at 1.85 eV along a, 1.77 eV along b and 1.81 eV along c.", "Up to 9 eV, the mean ε₂, smoothed by 0.1 eV, has peaks of 8.7 at 2.6 eV and 9.9 at 3.3 eV.", "Light of 589 nm lies above the direct gap, so the index there is the real part of a complex one, which we haven't tested and which can change fast with the wavelength. The mean index rises by 0.1716 from 656 to 486 nm, for an Abbe number of 16.2, which doesn't count, since the crystal absorbs at or near those wavelengths.", "Sunlight (AM1.5G) offers 52.1 mA/cm² above the band gap of 0.87 eV, of which a film 500 nm thick on a mirror, with no reflection at its front, absorbs 20.4 by direct transitions. With only the radiative loss of a perfect absorber with that gap, a film's efficiency would be 10.5%. With so indirect a gap a real film also absorbs with a phonon's help, as silicon does, and could be far more efficient.", "The onsets share the error of HSE06's gap. In our tests on 27 semiconductors to which it gave under 1 eV, HSE06 missed the measured gap by 0.2 eV on average.", "The remaining notes are on the crystal's structure and ground state.", "At its size, the gap in r²SCAN is typically 20 to 40% too narrow, by our tests, and can be under half the real one."]}, "run_times": {"this_property": ["HSE06 single point with band energies (24 atoms, 32 k-points, bands at 3 k-points): 46 s on 32 vCPUs (AMD EPYC).", "r²SCAN single point with independent-particle optics (24 atoms, 60 k-points, 30-point k-mesh for the optics, 250 bands, k·p interpolation between the k-points): 3.1 min on 4 vCPUs (AMD EPYC).", "r²SCAN single point with independent-particle optics (24 atoms, 60 k-points, 1 k-point for the optics, 56 empty bands): 22 s on 16 vCPUs (AMD EPYC).", "Together these used 43 vCPU-minutes."]}}